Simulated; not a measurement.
{"formula": "YTi2In4", "space_group": "I4/mmm", "property": "orbital make-up of the electronic states", "method": {"name": "r²SCAN, with Löwdin's projections of the states", "program": "our DFT code", "known_error": "In our tests on 61 crystals, our DFT code and VASP agreed within 0.05 eV on a centre and 1 point on a share nine times in ten, but another choice of orbitals often changes a share by 10 to 60% of itself, and typically moves a centre by 0.1 eV, or by 0.3 for an early metal's d and 0.7 for a metal's p."}, "notes": ["Our DFT code projects the states on free atoms' orbitals, made orthogonal by Löwdin's method, and our own script averages over energy, so counts and shares are approximate.", "A shell's centre is the mean energy of the middle 80% of its filled states, over all its element's atoms, and its marks are the means around their 10% and 90% points. Its count includes its share of the bonds, so a formally empty shell has one too.", "Energies are from the Fermi level, and states are counted down to −17 eV. A shell may have gaps between its marks, so its centre is a mean and needn't be a level. Weight in a distant band can pull a mark far out, and the centre too.", "Densities of states are of both spins, and are converged to about 5%, except beside narrow peaks and in dips. Those at the Fermi level are averaged over about 0.1 eV, so beside a steep edge they take in its tail.", "The rest of the states lies in shells that aren't named, such as most elements' outer s, or in no orbital, as between the atoms. Most metals' empty p shells aren't projected on, so their neighbours' counts and shares take in part of that weight.", "The d shell of Y is wide enough to take in part of the neighbours' states, so its weight in the filled states and at the Fermi level can be too high.", "These states are calculated without spin–orbit coupling, which would split In 5p.", "The remaining notes are on the crystal's structure and ground state.", "r²SCAN can give a metal moments that are too large, or that the real one lacks, and can choose the wrong order."], "structure": {"cell": {"a": 7.263, "c": 5.829}, "sites": [["Y", "2a", 0, 0, 0], ["Ti", "4d", 0, 0.5, 0.25], ["In", "8h", 0.2991, 0.2991, 0]], "relaxed_in": "r²SCAN", "starting_structure": "a calculated one from the Alexandria database"}, "values": {"filled_shells": {"Y 4d": {"electrons_per_atom": 2.1, "centre_eV": -1.97, "lower_mark_eV": -6.2, "upper_mark_eV": -0.2}, "Ti 3d": {"electrons_per_atom": 2.9, "centre_eV": -1.27, "lower_mark_eV": -3.7, "upper_mark_eV": -0.2}, "In 5s": {"electrons_per_atom": 1.1, "centre_eV": -6.12, "lower_mark_eV": -8.6, "upper_mark_eV": -2.5}, "In 5p": {"electrons_per_atom": 2.3, "centre_eV": -2.91, "lower_mark_eV": -6.9, "upper_mark_eV": -0.8}}, "states_at_the_fermi_level_per_eV_per_atom": 0.53, "mean_states_per_eV_per_atom_in_ranges_from_the_fermi_level": {"−1.5 to 0 eV": 0.7, "−0.3 to 0 eV": 0.8, "0 to 0.3 eV": 0.41, "0 to 1.5 eV": 0.7}, "shares_at_the_fermi_level_percent": {"Ti 3d": 59, "In 5p": 21, "Y 4d": 14, "In 5s": 2, "the rest": 4}, "states_at_the_fermi_level_per_eV_per_atom_of_its_element": {"Y 4d": 0.54, "Ti 3d": 1.1, "In 5s": 0.02, "In 5p": 0.2}}, "ground_state": {"method": "r²SCAN", "program": "our DFT code", "energy_above_hull_meV_per_atom": 11, "magnetic_order": "antiferromagnetic"}, "notes_on_the_results": {"notes": ["Within 1.5 eV of the Fermi level the density of states, per eV and atom and averaged over about 0.1 eV, is highest (1.11) at +1.35 eV. Within 1.5 eV of the Fermi level it is lowest (0.38) at +0.25 eV."]}, "run_times": {"this_property": ["Our DFT code, r²SCAN single point with density of states (14 atoms, 150 k-points, 891-point k-mesh for the density of states, spin-polarised): 55 s on 16 vCPUs (AMD EPYC)."]}}